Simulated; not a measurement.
{"formula": "CaAl2(CO3)2(OH)4·4H2O", "space_group": "P-1", "property": "effective masses", "method": {"name": "r²SCAN+rVV10 without spin–orbit coupling or phonons, as the bare bands' conductivity masses, averaged over each edge's carriers at 300 K", "program": "The DFT code and BoltzTraP2 26.3.1", "known_error": "We have no test on bands as narrow as its holes', whose masses depend strongly on the functional, and whose real carriers often hop as small polarons, while in our tests the electrons' masses of 12 semiconductors were 8% off HSE06's."}, "notes": ["A carrier's mass is the harmonic mean over directions.", "The distance to the next band is the least at one k-point, among the states within 0.1 eV of the edge.", "A density-of-states mass gives the effective density of states at 300 K, and can lie under the conductivity mass where a band isn't parabolic.", "Values are capped at 50 mₑ. A heavier mass is only rough, and the interpolation's noise can make it far too light.", "The remaining notes are on the crystal's structure and ground state.", "The gap in r²SCAN+rVV10 is typically 20 to 30% too narrow, by our tests."], "structure": {"cell": {"a": 5.628, "b": 6.351, "c": 14.445, "alpha": 82.28, "beta": 84.13, "gamma": 85.4}, "sites": [["Ca", "2i", 0.1888, 0.391, 0.3956], ["Al", "2i", 0.0553, 0.3051, 0.7986], ["Al", "2i", 0.4472, 0.697, 0.2015], ["H", "2i", 0.0975, 0.9951, 0.3114], ["H", "2i", 0.0931, 0.827, 0.4492], ["H", "2i", 0.1287, 0.909, 0.6315], ["H", "2i", 0.1491, 0.2522, 0.0396], ["H", "2i", 0.1833, 0.0138, 0.1688], ["H", "2i", 0.2188, 0.391, 0.1804], ["H", "2i", 0.2637, 0.5771, 0.8634], ["H", "2i", 0.3027, -0.0046, 0.8612], ["H", "2i", 0.3161, 0.712, 0.4929], ["H", "2i", 0.3653, 0.6942, 0.7196], ["H", "2i", 0.4107, 0.2319, 0.0711], ["H", "2i", 0.4351, 0.9245, 0.7084], ["C", "2i", 0.2415, 0.7393, 0.0272], ["C", "2i", 0.3456, 0.3263, 0.62], ["O", "2i", 0.0274, 0.7258, 0.0693], ["O", "2i", 0.0448, 0.0637, 0.3692], ["O", "2i", 0.1337, 0.3494, 0.6629], ["O", "2i", 0.1428, 0.6992, 0.4912], ["O", "2i", 0.1732, 0.8873, 0.2171], ["O", "2i", 0.2068, 0.4961, 0.2255], ["O", "2i", 0.2403, 0.2299, 0.0947], ["O", "2i", 0.2834, 0.5013, 0.8078], ["O", "2i", 0.2719, 0.7647, 0.9382], ["O", "2i", 0.319, 0.1044, 0.8065], ["O", "2i", 0.3764, 0.2932, 0.5353], ["O", "2i", 0.4316, 0.8067, 0.6714], ["O", "2i", 0.4266, 0.7269, 0.0736], ["O", "2i", 0.469, 0.6594, 0.3347]], "relaxed_in": "r²SCAN+rVV10", "starting_structure": "a calculated one from the Materials Project"}, "values": {"electron_mass_mₑ": 0.7, "electron_masses_by_direction_mₑ": {"at 10° from a": 0.6, "at 11° from the normal to the ab plane": 0.63, "at 4° from the normal to the ac plane": 0.95}, "electron_density_of_states_mass_mₑ": 0.66, "effective_density_of_conduction_states_at_300_K_per_cm3": 1.3e+19, "conduction_bottom_at": "Γ", "distance_to_the_next_conduction_band_eV": 0.24, "hole_mass_mₑ": 9.3, "hole_masses_by_direction_mₑ": {"along a": 3.4, "at 4° from b": 32, "normal to the ab plane": "over 50"}, "hole_density_of_states_mass_mₑ": 8.4, "effective_density_of_valence_states_at_300_K_per_cm3": 6.1e+20, "valence_top_at": "Γ", "distance_to_the_next_valence_band_eV": 0.0}, "ground_state": {"method": "r²SCAN+rVV10", "program": "dft", "energy_above_hull_meV_per_atom": 0, "magnetic_order": "none"}, "notes_on_the_results": {"notes": ["Holes, whose edge lies at Γ: 3.44 mₑ along a, 31.9 at 4° from b and 4600 normal to the ab plane, with a harmonic mean of 9.30. Their density-of-states mass, with all bands and valleys, is 8.35 mₑ. At the edge's own wavevector, the next band lies 0.09 eV lower. Among the states within 0.1 eV of the edge, that vertical distance falls to zero."]}, "run_times": {"this_property": ["r²SCAN+rVV10 single point with band energies, 5 runs (62 atoms, 24 k-points): from 31 s (bands at 68 k-points) to 70 s (bands at 320 k-points) on 16 vCPUs (AMD EPYC), summing to 4.5 min.", "BoltzTraP2, band interpolation and Boltzmann transport (62 atoms, 8 bands, 442 irreducible k-points): 7 s on 4 vCPUs (AMD EPYC).", "Together these used 72 vCPU-minutes."]}}